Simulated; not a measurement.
{"formula": "C10H20N2O2", "space_group": "P-1", "property": "band gap", "method": {"name": "HSE06, without phonons or spin–orbit coupling, but for the values that name the coupling", "program": "dft", "known_error": "In our tests on crystals of molecules or rare-gas atoms, HSE06's gap was 2 to 4.6 eV narrower than our G₀W₀'s and 3.8 narrower than one measured band gap, though 0.3 above one edge of absorption."}, "notes": ["Coordinates of k are in the reciprocal axes of the conventional cell."], "values": {"band_gap_eV": 5.93, "gap_type": "direct", "valence_top_at": "zone-boundary point k = (0, 0, 0.5)", "conduction_bottom_at": "zone-boundary point k = (0, 0, 0.5)", "least_direct_gap_eV": 5.93, "band_gap_with_spin_orbit_eV": 5.93}, "structure": {"cell": {"a": 4.637, "b": 9.429, "c": 12.887, "alpha": 79.2, "beta": 90.68, "gamma": 82.85}, "sites": [["C", "2i", 0.001, 0.2536, 0.4275], ["C", "2i", 0.0153, 0.2119, 0.2414], ["C", "2i", 0.0284, 0.1951, 0.0504], ["C", "2i", 0.1418, 0.835, 0.849], ["C", "2i", 0.1448, 0.8102, 0.6547], ["C", "2i", 0.1885, 0.9948, 0.8226], ["C", "2i", 0.3693, 0.3784, 0.7661], ["C", "2i", 0.4225, 0.1933, 0.5569], ["C", "2i", 0.469, 0.5509, 0.158], ["C", "2i", 0.4612, 0.6343, 0.3332], ["H", "2i", 0.086, 0.8316, 0.0166], ["H", "2i", 0.0196, 0.936, 0.1986], ["H", "2i", 0.0423, 0.3271, 0.218], ["H", "2i", 0.0634, 0.3095, 0.0303], ["H", "2i", 0.1524, 0.9262, 0.6259], ["H", "2i", 0.2852, 0.0275, 0.8908], ["H", "2i", 0.1589, 0.4433, 0.7418], ["H", "2i", 0.1934, 0.3906, 0.5511], ["H", "2i", 0.3322, 0.0175, 0.7567], ["H", "2i", 0.2331, 0.1499, 0.254], ["H", "2i", 0.3555, 0.7685, 0.863], ["H", "2i", 0.2535, 0.6108, 0.1354], ["H", "2i", 0.2418, 0.1289, 0.0605], ["H", "2i", 0.2915, 0.0664, 0.4567], ["H", "2i", 0.2652, 0.7128, 0.3154], ["H", "2i", 0.3669, 0.7547, 0.6671], ["H", "2i", 0.3247, 0.2703, 0.8048], ["H", "2i", 0.3953, 0.5287, 0.3681], ["H", "2i", 0.4394, 0.4397, 0.1947], ["H", "2i", 0.4125, 0.4541, 0.9143], ["O", "2i", 0.0805, 0.6236, 0.5564], ["O", "2i", 0.3719, 0.9018, 0.4078], ["N", "2i", 0.2371, 0.1658, 0.4785], ["N", "2i", 0.3636, 0.3202, 0.5882]], "relaxed_in": "r²SCAN+rVV10", "starting_structure": "a measured one from the Crystallography Open Database"}, "ground_state": {"method": "r²SCAN+rVV10", "program": "dft", "energy_above_hull_meV_per_atom": 69, "band_gap_eV": 4.83, "magnetic_order": "none"}, "notes_on_the_results": {"notes": ["Spin–orbit coupling doesn't change the gap in r²SCAN on this structure, and so is taken not to change HSE06's.", "The remaining notes are on the crystal's structure and ground state.", "Its volume ends 7% smaller than in the measured structure from which it began. The calculation leaves out thermal and zero-point expansion."]}, "run_times": {"this_property": ["HSE06 single point with band energies (68 atoms, 12 k-points, bands at 5 k-points): 34 s on 16 vCPUs (Intel Xeon).", "r²SCAN single point, 2 runs (68 atoms): 10 s (20 k-points) and 27 s (96 k-points) on 16 vCPUs (Intel Xeon).", "r²SCAN single point with band energies, 2 runs (68 atoms, 20 k-points): 18 s (bands at 31 k-points) and 26 s (bands at 82 k-points) on 16 vCPUs (Intel Xeon).", "r²SCAN+SOC single point with band energies (68 atoms, 20 k-points, with a search for the band edges over many further k-points): 13 s on 16 vCPUs (AMD EPYC).", "Together these used 34 vCPU-minutes.", "Of these, the runs added for a study of the band edges with spin–orbit coupling (methods run: r²SCAN, r²SCAN+SOC) used 25 vCPU-minutes.", "A calculation may also rest on runs that weren't added for it."]}}